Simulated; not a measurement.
{"formula": "La2Ge3Si", "space_group": "Fmmm", "property": "orbital make-up of the electronic states", "method": {"name": "r²SCAN, with Löwdin's projections of the states", "program": "our DFT code", "known_error": "In our tests on 61 crystals, our DFT code and VASP agreed within 0.05 eV on a centre and 1 point on a share nine times in ten, but another choice of orbitals often changes a share by 10 to 60% of itself, and typically moves a centre by 0.1 eV, or by 0.3 for an early metal's d and 0.7 for a metal's p."}, "notes": ["Our DFT code projects the states on free atoms' orbitals, made orthogonal by Löwdin's method, and our own script averages over energy, so counts and shares are approximate.", "A shell's centre is the mean energy of the middle 80% of its filled states, over all its element's atoms, and its marks are the means around their 10% and 90% points. Its count includes its share of the bonds, so a formally empty shell has one too.", "Energies are from the Fermi level, and states are counted down to −12 eV, or −17 for La 5d, Ge 4s, Ge 4p and Si 3p. A shell may have gaps between its marks, so its centre is a mean and needn't be a level. Weight in a distant band can pull a mark far out, and the centre too.", "Densities of states are of both spins, and are converged to about 5%, except beside narrow peaks and in dips. Those at the Fermi level are averaged over about 0.1 eV, so beside a steep edge they take in its tail.", "The rest of the states lies in shells that aren't named, such as most elements' outer s, or in no orbital, as between the atoms. Most metals' empty p shells aren't projected on, so their neighbours' counts and shares take in part of that weight.", "The d shell of La is wide enough to take in part of the neighbours' states, so its weight in the filled states and at the Fermi level can be too high.", "The f shell of La is empty in the free atom, so its count is mixed in from other states, and its weight in the filled states and at the Fermi level depends much on the projection."], "caution": "The crystal's structure or ground state is in some doubt; see the notes after the results.", "structure": {"cell": {"a": 8.15, "b": 8.702, "c": 16.017}, "sites": [["La", "8f", 0.25, 0.25, 0.25], ["La", "8h", 0, 0.2509, 0], ["Ge", "8i", 0, 0, 0.1771], ["Ge", "16n", 0.2482, 0, 0.4166], ["Si", "8i", 0, 0, 0.3335]], "relaxed_in": "r²SCAN", "starting_structure": "a calculated one from the Alexandria database"}, "values": {"filled_shells": {"La 5d": {"electrons_per_atom": 2.1, "centre_eV": -2.45, "lower_mark_eV": -8.4, "upper_mark_eV": -0.4}, "La 4f": {"electrons_per_atom": 0.2, "centre_eV": -1.43, "lower_mark_eV": -5.5, "upper_mark_eV": -0.1}, "Ge 4s": {"electrons_per_atom": 1.4, "centre_eV": -8.69, "lower_mark_eV": -11.1, "upper_mark_eV": -2.4}, "Ge 4p": {"electrons_per_atom": 2.7, "centre_eV": -3.31, "lower_mark_eV": -7.8, "upper_mark_eV": -1.0}, "Si 3p": {"electrons_per_atom": 2.7, "centre_eV": -3.55, "lower_mark_eV": -8.6, "upper_mark_eV": -1.1}}, "states_at_the_fermi_level_per_eV_per_atom": 0.53, "mean_states_per_eV_per_atom_in_ranges_from_the_fermi_level": {"−1.5 to 0 eV": 0.44, "−0.3 to 0 eV": 0.52, "0 to 0.3 eV": 0.5, "0 to 1.5 eV": 0.57}, "shares_at_the_fermi_level_percent": {"La 5d": 38, "Ge 4p": 28, "Si 3p": 9, "La 4f": 9, "Ge 4s": 8, "the rest": 7}, "states_at_the_fermi_level_per_eV_per_atom_of_its_element": {"La 5d": 0.61, "La 4f": 0.15, "Ge 4s": 0.085, "Ge 4p": 0.3, "Si 3p": 0.3}}, "ground_state": {"method": "r²SCAN", "program": "our DFT code", "energy_above_hull_meV_per_atom": 62, "magnetic_order": "none"}, "notes_on_the_results": {"notes": ["Within 1.5 eV of the Fermi level the density of states, per eV and atom and averaged over about 0.1 eV, is highest (0.83) at the upper end of that range. Within 1.5 eV of the Fermi level it is lowest (0.36) at −0.80 eV.", "The remaining notes are on the crystal's structure and ground state.", "Another structure of this formula, one from OQMD in space group Imm2, lies 32 meV per atom below the crystal."]}, "run_times": {"this_property": ["Our DFT code, r²SCAN single point with density of states (12 atoms, 7×7×7 k-mesh, 12×12×12 k-mesh for the density of states): 26 s on 16 vCPUs (AMD EPYC)."]}}